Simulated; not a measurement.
{"fragment": "Co(iPr-dad)2", "formula": "CoC16H32N4", "covered_by": "Co*, 32 in the cell, or 20.5 a nm²", "abbreviations": {"iPr-dad": "1,4-diisopropyl-1,4-diazabutadiene, C8H16N2"}, "face": "CoSi(100)", "about": "Part of a network of reactions for the thermal atomic layer deposition of CoSi on itself. The slab was cut from the crystal at rev-vdW-DF2's lattice (a = 4.419 Å), and is 7.5 Å thick, with its lowest 50% of atoms held and Co and Si outermost. In rev-vdW-DF2 it had the lowest surface energy, by only 1 to 3%, of 29 endings of 6 low-index faces that aren't polar, each in its smallest cell, at chemical potentials midway between those of the film's equilibria with its two neighbouring solids. In rev-vdW-DF2's tests of this slab with Cl, CO and an adatom, a finer k-mesh than the energies' moved an energy of adsorption by up to 0.008 eV (0.5%), a wider cell (where the site was the same) by 0.005 eV (0.3%), and more held layers by 0.01 eV (0.7%), where the percentages are of those energies' mean size. The clean slab has no moment in rev-vdW-DF2, but r²SCAN+rVV10 has a magnetic state that is 20 meV an atom lower, which isn't used.", "method": "Plane-wave PAW DFT in our DFT code. rev-vdW-DF2 made the structures and vibrations, from starts that learned potentials proposed, and r²SCAN+rVV10, optB88-vdW and RPBE are single points on those structures. optB88-vdW is close kin to rev-vdW-DF2, so their agreement shows little. RPBE has no dispersion, so it binds large fragments too weakly, to the slab and to each other. A star marks what is adsorbed. Energies are electronic, with no zero-point energy unless they say so. PET-MAD ran with D3 dispersion. The slab is Co64Si64, with its lowest 64 atoms held, in a cell of 1.56 nm² by 30 Å, with a dipole correction. Its k-mesh is 2×2 shifted for structures and 2×2 shifted for energies, which are extrapolated from a Gaussian smearing of 0.2 eV. Each energy had a search for lower electronic states. rev-vdW-DF2's also tested for a magnet, and the other methods have spin only where it found one. In a bond or a structure the slab's atoms are marked (s) and the layer's (l), and z is from the slab's highest atom under the layer alone. Atoms count as bonded within 1.22 times the sum of their covalent radii plus 0.1 Å, and hollows of different stacking aren't told apart. Wavenumbers are with the slab held still, so by the reduced mass the stretch of a bond to one of its atoms is too low, by up to about half where that atom is much the lighter. The layer is held still too, so the stretch of a heavy atom's bond to one of its light atoms can be several times too low. The layer serves as the surface. Its atoms stay near their places in the lowest arrangement found in which all touch the slab, and none of the slab's moves by over about 1.8 Å. Each energy is taken against that layer alone. Whatever the equation names is added to the whole layer. Whether such a layer would form, or last at a process's temperature, isn't tested here.", "the_layer_alone_in_rev-vdW-DF2": {"copies_by_their_bonds": {"Co to 1 Co and 1 Si": 16, "Co to 2 Co and 3 Si": 8, "Co to 3 Co and 2 Si": 8}, "contacts_of_bonding_length_between_copies": {"Co–Co": 96}}, "known_errors": ["Against 9 binding energies of H, O and small molecules on Ru, Rh and Ir, derived from measurements, the mean absolute error was 0.33 eV (29% of the mean size) in rev-vdW-DF2, 0.49 (43%) in r²SCAN+rVV10, 0.33 (29%) in optB88-vdW and 0.29 (25%) in RPBE. In rev-vdW-DF2, all of them were too strong. RPBE's error is mostly that of NH₃ and two alkanes, which it binds too weakly or not at all. In rev-vdW-DF2, 7 differences between them of over 0.2 eV (0.61 on average) were 25% off, and 100% had the right sign. So rev-vdW-DF2 missed our pass mark (0.2 eV and 25%, with differences under 50% off and 85% right in sign). Trends between faces are barely tested. No measured case had a halogen, a precursor or a large ligand, or was on Mo or a compound.", "In all 26 whole reactions that were checked against tabulated enthalpies (of metal halides, carbonyls and RuO₄), all four methods put the way from the gaseous precursor to the film too far uphill, by a mean 1.6 to 1.9 eV a molecule (47% to 57% of the mean size). Their spread doesn't show this error, and how it's shared among the steps is unknown.", "That check is of clean faces. Among spectators only two values were checked, water's binding among O on Ru and CO's barrier to burning among O on Rh (with 0.44 of a layer, against the measured 0.5), and the mean absolute error was 0.18 eV (20% of the mean size) in rev-vdW-DF2, 0.33 (37%) in r²SCAN+rVV10, 0.18 (21%) in optB88-vdW and 0.27 (30%) in RPBE. These are too few for a pass.", "A lower arrangement may exist. A fragment that is no step's reactant has seldom had such a start.", "Of 161 random states and tops on covered faces, a search twice as long from another seed found one lower by over 0.1 eV for 29 (18%), by 1.12 eV at most, and only a higher one for 25. It found one for 1 of the 2 that had none.", "In 14 random cases with no spin in the narrower cells, VASP's r²SCAN+rVV10 gave the saddles' heights over their two ends within 0.008 eV of this program's on average (1.0% of their mean size), and 0.04 eV at worst."], "search": "The learned potential PET-MAD relaxed 112 starts, and then 96 changes to the lowest. The starts brought the free molecule down onto the layer, so a lower form may lie behind a barrier. Another learned potential relaxed the lowest again, with more starts. DFT relaxed 6 of the proposed structures. The given state is from one that was taken from the path of a step.", "reaction": "Co(iPr-dad)2(g) → Co(iPr-dad)2*", "its_energy_eV": {"covered": {"rev-vdW-DF2": -4.65, "optB88-vdW": -4.5, "RPBE": 0.01, "range": "4.66 eV, 153% of their mean size (0.15 eV without RPBE)", "signs": "too near zero to tell"}, "clean": {"rev-vdW-DF2": -2.17, "optB88-vdW": -2.29, "RPBE": 0.75}}, "rise_from_the_clean_face_eV": {"rev-vdW-DF2": -2.48, "optB88-vdW": -2.21, "RPBE": -0.74, "range": "1.74 eV, 96% of their mean size (0.27 eV without RPBE)", "signs": "agree"}, "in_rev-vdW-DF2": {"bonded": "Co to 5 Co; N to 2 Co (×2); C to 1 Co (×3); N to 1 Co (×2); C to 2 Co", "bonded_on_the_clean_face": "H to 1 Co; N to 1 Si; C to 1 Co", "bonds_to_the_slab_Å": {"Co1–Co(l)": [2.33, 2.42, 2.5, 2.55, 2.8], "N12–Co(l)": [1.94, 1.97], "C13–Co(l)": [2.02], "C15–Co(l)": [2.11], "N17–Co(l)": [1.98], "N38–Co(l)": [1.99], "C39–Co(l)": [2.0], "C41–Co(l)": [2.06, 2.23], "N43–Co(l)": [2.05, 2.06]}, "own_bonds_Å": {"C2–C6": 1.52, "C6–C8": 1.53, "C6–N12": 1.49, "N12–C13": 1.44, "C13–C15": 1.47, "Co1–N17": 2.04, "C15–N17": 1.38, "N17–C18": 1.5, "C18–C20": 1.53, "C18–C24": 1.53, "C28–C32": 1.53, "C32–C34": 1.52, "Co1–N38": 1.99, "C32–N38": 1.5, "N38–C39": 1.42, "C39–C41": 1.48, "C41–N43": 1.45, "N43–C44": 1.51, "C44–C46": 1.52, "C44–C50": 1.54}, "bader_charge_e": -1.46, "bader_charges_e": {"Co1": 0.49, "C2": 0.01, "C6": 0.34, "C8": 0.02, "N12": -1.03, "C13": 0.19, "C15": 0.29, "N17": -1.05, "C18": 0.31, "C20": 0.02, "C24": -0.0, "C28": 0.02, "C32": 0.31, "C34": 0.01, "N38": -1.03, "C39": 0.21, "C41": 0.09, "N43": -0.97, "C44": 0.3, "C46": 0.01, "C50": 0.01}, "work_function_eV": {"the_layer_alone": 5.01, "with_it": 3.6}, "moment_of_the_cell_μB": {"the_layer_alone": 54.99, "with_it": 51.86}, "wavenumbers_cm-1": "64 70 73 80 81 87 97 100 105 117 121 130 144 154 168 170 180 186 192 197 201 214 217 225 225 230 248 253 255 274 276 284 302 328 340 369 372 386 388 403 407 434 444 476 482 488 500 526 538 577 584 665 667 697 769 778 803 809 835 851 864 875 883 885 893 897 901 905 914 914 920 928 933 936 940 1024 1067 1075 1089 1094 1096 1100 1108 1119 1120 1125 1142 1148 1155 1165 1224 1263 1269 1275 1281 1286 1290 1295 1301 1310 1324 1329 1334 1336 1340 1350 1353 1354 1355 1362 1368 1383 1407 1411 1411 1413 1415 1421 1427 1435 1436 1438 1440 1443 1447 1449 1460 2768 2790 2811 2848 2873 2876 2877 2899 2914 2929 2932 2935 2943 2946 2955 2964 2967 2975 2979 2995 2996 2997 3000 3000 3001 3002 3007 3008 3012 3017 3020 3045", "structure_Å": "Co1 0.00 0.00 3.41; C2 3.19 -3.14 4.94; H3 4.06 -3.69 4.56; H4 2.35 -3.36 4.27; H5 2.95 -3.51 5.95; C6 3.48 -1.65 4.99; H7 2.63 -1.13 5.48; C8 4.75 -1.37 5.80; H9 5.62 -1.81 5.29; H10 4.66 -1.84 6.80; H11 4.92 -0.30 5.95; N12 3.59 -1.08 3.62; C13 3.87 0.33 3.53; H14 4.85 0.64 3.96; C15 2.84 1.33 3.81; H16 3.29 2.30 4.08; N17 1.50 1.18 4.13; C18 0.99 2.19 5.12; H19 -0.07 2.32 4.86; C20 1.10 1.56 6.51; H21 0.61 0.58 6.54; H22 0.65 2.21 7.27; H23 2.17 1.41 6.77; C24 1.63 3.58 5.11; H25 0.99 4.26 5.69; H26 1.68 3.98 4.08; H27 2.63 3.59 5.55; C28 -1.97 -1.32 6.53; H29 -2.96 -0.84 6.51; H30 -2.00 -2.11 7.30; H31 -1.23 -0.57 6.85; C32 -1.59 -1.93 5.18; H33 -2.33 -2.72 4.93; C34 -0.21 -2.57 5.27; H35 0.56 -1.80 5.46; H36 0.05 -3.08 4.33; H37 -0.18 -3.30 6.09; N38 -1.64 -0.91 4.08; C39 -2.97 -0.48 3.86; H40 -3.71 -1.06 4.44; C41 -3.47 0.87 3.54; H42 -4.36 1.09 4.19; N43 -2.67 2.06 3.30; C44 -2.72 2.97 4.51; H45 -1.91 3.72 4.32; C46 -4.02 3.74 4.71; H47 -4.89 3.07 4.84; H48 -4.26 4.40 3.86; H49 -3.93 4.38 5.61; C50 -2.40 2.20 5.80; H51 -3.30 1.72 6.20; H52 -1.65 1.42 5.63; H53 -2.02 2.90 6.57; Co(l) -0.88 2.13 2.31; Co(l) 1.53 1.41 2.16; Co(l) 0.19 -0.41 1.12; Co(l) -1.46 -1.68 2.26; Co(l) 2.29 -1.02 2.15; Co(l) 4.69 -1.82 2.21; Co(l) 4.01 0.57 1.53; Co(l) -3.82 -0.78 2.08; Co(l) -4.85 1.42 2.11; Co(l) -3.03 2.80 1.42"}, "notes": ["Co(iPr-dad)2* is bound differently on the clean face (H to 1 Co; N to 1 Si; C to 1 Co), so the two faces' values are of unlike states."], "doubts": ["Some of these results are doubtful; see the notes after them."], "notes_on_the_results": {"doubts": ["Co(iPr-dad)2* has a moment, but r²SCAN+rVV10 would make the whole slab a magnet. So that method ran without spin, and its energy includes rev-vdW-DF2's change with spin, of -5.19 eV.", "Co(iPr-dad)2* has a moment in RPBE that differs from rev-vdW-DF2's by over 2 μB, so that energy may include the slab's own magnetism.", "Co(iPr-dad)2* on the clean face has a moment, but r²SCAN+rVV10 would make the whole slab a magnet. So that method ran without spin, and its energy includes rev-vdW-DF2's change with spin, of -0.00 eV.", "The layer alone has a moment, but r²SCAN+rVV10 would make the whole slab a magnet. So that method ran without spin, and its energy includes rev-vdW-DF2's change with spin, of -6.51 eV."]}, "run_times": ["a search for a fragment's layers with the learned potential PET-MAD (165 atoms): 9,446 s on 16 vCPUs (AMD EPYC).", "anneals by molecular dynamics, and relaxations with a learned potential, and not DFT (160 atoms): 124 s on one shared H100.", "relaxations with a learned potential, and not DFT, 2 runs (160 to 213 atoms): 2 to 104 s each on one shared H100.", "rev-vdW-DF2 relaxation of a slab in our DFT code, 10 runs (160 to 213 atoms): 483 to 4,720 s each on 16 vCPUs (AMD EPYC, AMD EPYC 9755, Intel Xeon).", "rev-vdW-DF2 single point on a slab in our DFT code, with a search for lower electronic states, 7 runs (160 to 213 atoms): 92 to 2,469 s each on 16 vCPUs (AMD EPYC, AMD EPYC 9755, Intel Xeon).", "a search for a fragment's poses with the learned potential PET-MAD (213 atoms): 4,424 s on 16 vCPUs (Intel Xeon).", "r²SCAN+rVV10 single point on a slab in our DFT code, with a search for lower electronic states, 2 runs (160 to 213 atoms): 490 to 1,076 s each on 16 vCPUs (AMD EPYC, AMD EPYC 9755).", "optB88-vdW single point on a slab in our DFT code, with a search for lower electronic states, 2 runs (160 to 213 atoms): 2,169 to 3,698 s each on 16 vCPUs (AMD EPYC, AMD EPYC 9755).", "RPBE single point on a slab in our DFT code, with a search for lower electronic states, 2 runs (160 to 213 atoms): 1,068 to 2,168 s each on 16 vCPUs (AMD EPYC, AMD EPYC 9755).", "rev-vdW-DF2 force constants of an adsorbate by finite differences in our DFT code, 9 runs (213 atoms): 3,966 to 9,072 s each on 16 vCPUs (AMD EPYC 9755, Intel Xeon 6975P-C, Intel Xeon Platinum 8259CL)."]}